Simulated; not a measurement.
{"property": "core-level binding energies and their shifts (XPS)", "molecule": "isobutene", "molecule_name": "isobutene", "structure_from": "One conformer of a single free molecule, which r²SCAN+rVV10 in our DFT code relaxed from the learned potential OrbMol's. Some such vapours are largely dimers, and some of these compounds may never have been made.", "definition": "A binding energy is the energy that takes one electron out of that atom's core shell, with the other electrons relaxed and the nuclei held, as in the main line of an X-ray photoelectron spectrum (XPS). It counts from the vacuum level. A shift is this line less the other, so that a positive one is a higher binding energy. Its initial-state part is the change in the depth of the shell's Kohn–Sham level without a hole, and its final-state part is the rest, which is negative where the hole is better screened. Satellites, multiplets and vibrations are left out.", "method": "Plane-wave PAW DFT in VASP 6.6.1, in r²SCAN, HSE06, RPBE and PBEsol, all on that one structure, with a cutoff of 450 eV, real-space projectors, Gaussian smearing of 0.05 eV and a cube 15 Å wide, with the Coulomb kernel cut off. The PAW files are C and H. Each energy is the difference of two self-consistent total energies, with and without the hole (ΔSCF). The hole is spherical and has no spin, and the rest of the core is frozen. The runs have no spin. The electron leaves the molecule. With a hole the bands' fillings are held, with few or no empty bands, so VASP's warnings of too few bands and of their order are expected. The energy is minimised until a step gains under 3 meV, or for at most 40 steps (twice, if those still gain over 30), in PBEsol from the ground state's orbitals, and then in each other functional from the last one's. That aims at the state which grows out of the ground state, though where the hole pulls an empty level down, electrons can drift into it. Charges are Bader's, from critic2, and count the hole's own. They're only a rough guide to a shift, since a hole makes its atom's basin swell, and the border between two atoms of one element moves easily.", "scale": "The calculation gives only differences, so each functional is made to match one measured line of each element, which no shift depends on: C 1s at 290.84 eV in CH4 gas (as given by Wang and Chong, 2025).", "known_errors": "Our lab check was on free molecules. r²SCAN missed 90 measured shifts between two gases or two atoms of one by 0.14 eV on average, or 7% of their mean size (HSE06 by 0.16 eV, RPBE by 0.21 eV and PBEsol by 0.17 eV), and by 0.8 at most, and had the right sign in 86 of the 86 of 0.2 eV or more. That met our own marks. On the molecules by which we chose the PAW files, r²SCAN's shifts differed on average from those of all-electron PySCF, whose whole core relaxes, by 0.05 eV for C (1%; 10 molecules; 0.03 eV in the final-state part alone). A line also depends on its structure: bonds 0.02 Å shorter moved one molecule's Hf 4f by 0.22 eV.", "second_code": "PySCF repeated the shifts on the same structures, also with a spherical hole that has no spin, but always in the line's own shell, and with the whole core relaxed. Its r²SCAN has all electrons, scalar relativity (X2C), and Dyall's triple-zeta basis, with its core functions on the hole's atom. That missed 84 of our check's measured shifts by 0.14 eV on average, or 7%, where VASP's r²SCAN missed them by 0.13. Its CCSD(T) correlates the valence of a Hartree–Fock state, in which our own script holds the hole as a fixed potential. It has no relativity, and def2-TZVP, which is uncontracted on the hole's atom. That missed 59 of our check's measured shifts by 0.07 eV on average, or 3%, where VASP's r²SCAN missed them by 0.10.", "lines": [{"line": "C 1s", "atom": "C1", "which_is": "C bonded to 2 H and C", "atoms_like_it_with_itself": 1, "bond_lengths_ang": {"H": [1.08, 1.08], "C": [1.33]}, "binding_energy_eV": {"r²SCAN": 289.76, "HSE06": 289.81, "RPBE": 289.74, "PBEsol": 289.85}, "shifts": [{"from": "free CH4's C bonded to 4 H", "eV": {"r²SCAN": -1.08, "HSE06": -1.03, "RPBE": -1.1, "PBEsol": -0.99}, "initial-state_part_in_r²SCAN_eV": 0.03, "final-state_part_in_r²SCAN_eV": -1.11}], "that_shift_in_PySCF": {"eV": {"r²SCAN": -1.09, "CCSD(T)": -0.91}}, "in_r²SCAN": {"bader_charge_without_and_with_the_hole_e": [0.12, -1.22]}}, {"line": "C 1s", "atom": "C2", "which_is": "C bonded to 3 C", "atoms_like_it_with_itself": 1, "bond_lengths_ang": {"C": [1.33, 1.5, 1.5]}, "binding_energy_eV": {"r²SCAN": 290.73, "HSE06": 290.78, "RPBE": 290.65, "PBEsol": 290.86}, "shifts": [{"from": "free CH4's C bonded to 4 H", "eV": {"r²SCAN": -0.11, "HSE06": -0.06, "RPBE": -0.19, "PBEsol": 0.02}, "initial-state_part_in_r²SCAN_eV": 0.89, "final-state_part_in_r²SCAN_eV": -1.0}], "that_shift_in_PySCF": {"eV": {"r²SCAN": -0.12, "CCSD(T)": -0.17}}, "in_r²SCAN": {"bader_charge_without_and_with_the_hole_e": [-0.1, -1.19]}}, {"line": "C 1s", "atom": "C3", "which_is": "C bonded to 3 H and C", "atoms_like_it_with_itself": 2, "bond_lengths_ang": {"H": [1.09, 1.09, 1.09], "C": [1.5]}, "binding_energy_eV": {"r²SCAN": 290.7, "HSE06": 290.71, "RPBE": 290.65, "PBEsol": 290.72}, "shifts": [{"from": "free CH4's C bonded to 4 H", "eV": {"r²SCAN": -0.14, "HSE06": -0.13, "RPBE": -0.19, "PBEsol": -0.12}, "initial-state_part_in_r²SCAN_eV": 0.4, "final-state_part_in_r²SCAN_eV": -0.54}], "that_shift_in_PySCF": {"eV": {"r²SCAN": -0.14, "CCSD(T)": -0.13}}, "in_r²SCAN": {"bader_charge_without_and_with_the_hole_e": [0.0, -1.13]}}], "agreement_of_the_functionals": {"shifts_whose_sign_they_agree_on": 2, "shifts_whose_sign_they_disagree_on": 0, "other_shifts_within_0.1_eV_of_zero_in_one_or_more": 1, "their_mean_span": "0.13 eV, or 29% of the shifts' mean size"}, "structure": {"about": "In Å. The atoms with lines are numbered.", "atoms": ["C1 0.00 0.00 0.00", "C2 -0.23 -1.18 0.56", "C3 -1.62 -1.66 0.87", "C 0.87 -2.13 0.93", "H -0.81 0.67 -0.26", "H 1.01 0.33 -0.22", "H 0.85 -2.35 2.00", "H 0.75 -3.08 0.41", "H 1.85 -1.72 0.68", "H -2.37 -0.94 0.58", "H -1.82 -2.61 0.35", "H -1.73 -1.87 1.94"]}, "run_times": ["a molecule's ground state and core hole in PySCF, in r²SCAN, 3 runs (12 atoms): 93 to 124 s each on 16 vCPUs (AMD EPYC, Intel Xeon).", "a molecule's ground state and core hole in PySCF, in CCSD(T), 3 runs (12 atoms): 157 to 198 s each on 16 vCPUs (AMD EPYC, Intel Xeon)."]}